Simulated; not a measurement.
{"formula": "Rb2TcBr6", "space_group": "Fm-3m", "property": "effective masses", "method": {"name": "r²SCAN+rVV10 without spin–orbit coupling or phonons, as the bare bands' conductivity masses, averaged over each edge's carriers at 300 K", "program": "The DFT code and BoltzTraP2 26.3.1", "known_error": "We have no test on magnets, whose masses depend strongly on the functional."}, "notes": ["The distance to the next band is the least at one k-point, among the states within 0.1 eV of the edge.", "The masses are averaged over magnetic domains.", "The moments are held in their order, which a real crystal may have lost at 300 K. Another order, even of nearly the same energy, can halve or double a heavy mass.", "The remaining notes are on the crystal's structure and ground state.", "Without a U, the gap in r²SCAN+rVV10 of a compound with moments on an open d shell can be several times too narrow.", "r²SCAN+rVV10 can choose the wrong magnetic order, or give one to a crystal that really has none."], "values": {"electron_mass_mₑ": 1.8, "electron_density_of_states_mass_mₑ": 2.6, "effective_density_of_conduction_states_at_300_K_per_cm3": 1.1e+20, "distance_to_the_next_conduction_band_of_its_spin_eV": 0.13, "hole_mass_mₑ": 1.9, "hole_density_of_states_mass_mₑ": 4.8, "effective_density_of_valence_states_at_300_K_per_cm3": 2.6e+20, "distance_to_the_next_valence_band_of_its_spin_eV": 0.01}, "structure": {"cell": {"a": 10.409}, "sites": [["Rb", "8c", 0.25, 0.25, 0.25], ["Tc", "4a", 0, 0, 0], ["Br", "24e", 0.242, 0, 0]], "relaxed_in": "r²SCAN+rVV10", "starting_structure": "a calculated one, made by putting other elements into a structure from the Materials Project or the Crystallography Open Database and relaxing it with the learned potential PET-OMat"}, "ground_state": {"method": "r²SCAN+rVV10", "program": "dft", "energy_above_hull_meV_per_atom": 0, "magnetic_order": "antiferromagnetic"}, "notes_on_the_results": {"notes": ["The magnetic cell is twice as large as the crystal's primitive cell. That folds the bands, so the next band can be the same one, brought from another wavevector."]}, "run_times": {"this_property": ["r²SCAN+rVV10 single point with band energies, 7 runs (18 atoms, 64 k-points, spin-polarised): from 12 s (bands at 1 k-point) to 1.7 min (bands at 320 k-points) on 16 vCPUs (Intel Xeon), summing to 6.3 min.", "BoltzTraP2, band interpolation and Boltzmann transport (18 atoms, 26 bands, 348 irreducible k-points): 10 s on 4 vCPUs (AMD EPYC).", "Together these used 1.7 vCPU-hours."]}}